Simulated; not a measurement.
{"formula": "ZrTi2Nb", "space_group": "P4/mmm", "property": "magnetic ground state among collinear orders", "method": {"name": "r²SCAN", "program": "dft", "known_error": "On metals with no moment on V to Ni or in an f shell in our tests, it told rightly whether a magnet has a net moment or is an antiferromagnet in 4 of 7, gave moments to 7 of 18 that have no magnetic order, and made weak magnets' moments several times too large. Its competing phases and elements may have used any of our builds. Put on one zero, their energies agreed within 0.13 meV per atom in nine of ten, but about one magnetic run in fifty ended in another state."}, "notes": ["The moments are spins alone, and a site's is that within a sphere whose radius is about 0.4 of its atom's shortest bond.", "r²SCAN can give a metal moments that are too large, or that the real one lacks, and can choose the wrong order."], "caution": "Some of these results are doubtful; see the notes after them.", "values": {"magnetic_order": "antiferromagnetic", "kind_of_order_is_decided_in_this_method": true, "net_moment_μB_per_formula_unit": 0.0, "site_moments_μB": {"Ti": [1.11, -1.11]}, "list_of_orders": [{"order": "the ground state's order (spins opposed in all of the Ti–Ti pairs at 3.00 Å and all at 3.38 Å)", "energy_meV_per_magnetic_atom": -92}, {"order": "spins opposed in none of the Ti–Ti pairs at 3.00 Å and all at 3.38 Å (0.3 μB on Ti)", "energy_meV_per_magnetic_atom": -0.1}, {"order": "parallel spins (0.1 μB on Ti)", "energy_meV_per_magnetic_atom": 0}]}, "structure": {"cell": {"a": 3.378, "c": 6.767}, "sites": [["Zr", "1a", 0, 0, 0], ["Ti", "2h", 0.5, 0.5, 0.2787], ["Nb", "1b", 0, 0, 0.5]], "relaxed_in": "r²SCAN", "starting_structure": "a calculated one from the Alexandria database"}, "ground_state": {"method": "r²SCAN", "program": "dft", "energy_above_hull_meV_per_atom": 39}, "notes_on_the_results": {"notes": ["By their coarse meshes of k-points, the list's energies can be several meV off.", "Spins are opposed in all of the Ti–Ti pairs at 3.00 Å and in all at 3.38 Å. The spins form alternating (112) layers, 2.0 Å apart.", "This is the lowest state found from 20 collinear starts. The list's distances and energies, per Ti, are from rougher runs with fewer k-points, on one structure close to the final one. With the two compared states relaxed and with the full k-points, this state lies 68 meV per Ti below the state without moments."]}}